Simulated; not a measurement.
{"formula": "Cd(OH)Cl", "space_group": "P6_3mc", "property": "piezoelectric response", "method": {"name": "r²SCAN+rVV10, from the Berry phases and stresses of strained cells, the Born charges and the vibrations at Γ, at 0 K, with the response to a field in r²SCAN", "program": "dft", "known_error": "In our tests of r²SCAN on three crystals like wurtzite, d₃₃ was 2 to 20% from the measured one, and a soft crystal's coefficients, or those whose electrons' and atoms' parts largely cancel, can be much further off."}, "notes": ["The H nuclei's zero-point motion is left out, and can change the response greatly where a hydrogen bond is short or a group of atoms turns easily.", "The coefficients are the independent ones of one domain, in Voigt's notation, with x along a and y in the plane of a and b. e is for a held strain, and d for a free crystal. Both change sign in the inverted crystal.", "The remaining notes are on the crystal's structure and ground state.", "The gap in r²SCAN+rVV10 is typically 20 to 30% too narrow, by our tests."], "structure": {"cell": {"a": 3.674, "c": 10.079}, "sites": [["Cd", "2b", "1/3", "2/3", 0], ["O", "2a", 0, 0, 0.0773], ["H", "2a", 0, 0, 0.1735], ["Cl", "2b", "1/3", "2/3", 0.3311]], "relaxed_in": "r²SCAN+rVV10", "starting_structure": "a measured one from the Crystallography Open Database"}, "values": {"largest_longitudinal_e_C_per_m2": 0.95, "largest_longitudinal_d_pC_per_N": 27.0, "largest_shear_d_pC_per_N": 23.8, "size_of_hydrostatic_d_pC_per_N": 13.8, "largest_longitudinal_g_mV_m_per_N": 339, "largest_thickness_coupling_k2_percent": 24.7, "largest_shear_thickness_coupling_k2_percent": 14.5, "largest_clamped_film_e31f_C_per_m2": 0.71, "largest_harvesting_figure_GPa": 7.1, "e_C_per_m2": {"e15": -0.21, "e31": 0.08, "e33": -0.95}, "d_pC_per_N": {"d15": -14.2, "d31": 6.6, "d33": -27.0}, "elastic_constants_GPa": {"C11": 99.8, "C12": 53.1, "C13": 34.5, "C33": 52.0, "C44": 15.0}}, "ground_state": {"method": "r²SCAN+rVV10", "program": "dft", "energy_above_hull_meV_per_atom": 0, "magnetic_order": "none"}, "notes_on_the_results": {"notes": ["The longitudinal e is largest in size along c, at −0.95 C/m². Of that, −0.15 comes from the electrons with the atoms held, and −0.80 from the atoms' shifts, to which the vibration at 187 cm⁻¹ (66% Cl and 29% Cd, by kinetic energy) gives −0.76.", "A plate's most nearly longitudinal thickness vibration has a coupling k² of up to 24.7%, with the plate's normal along c. Along it, the static permittivity with the cell held is 6.0, and the stiffness against stretching is 52 GPa. A shear thickness vibration's k² is up to 14.5%, with the normal along any direction 40° from c. Its motion is along (x, y, z) = (−0.65, 0.00, 0.76) if the normal lies between x and z, with an e of 0.44 C/m² in size and a stiffness at zero field of 18.3 GPa. The static permittivity along that normal is 7.1.", "In a film that its substrate holds in the plane, the transverse coefficient e₃₁,f, which is the charge on its faces for a stretch in the plane, is up to 0.71 C/m² in size, with the film's normal along c. With that normal, e₃₁,f is +0.71 C/m² for any stretch in the plane. Of the +0.71, +0.06 comes from the electrons with the atoms held, and +0.65 from the atoms' shifts, to which the vibration at 187 cm⁻¹ (66% Cl and 29% Cd, by kinetic energy) gives +0.43. The harvesting figure e₃₁,f²/ε is up to 7.1 GPa, with the normal along c, where the film's relative permittivity is 7.9.", "In size, the largest longitudinal d is 27.0 pC/N, along c. The largest voltage coefficient g of a plate with electrodes on its faces, which is d over the free crystal's permittivity, both along its normal, is 339 mV m/N, along c. The largest shear coefficient of any cut is 23.8 pC/N in size, with the field along any direction 42° from c, and the shear in a plane that contains the field. The hydrostatic coefficient, which is the polarisation that an equal pressure on all sides gives, is 13.8 pC/N in size. For a field along the polar axis, in whichever sense gives the larger result, the least of the three principal strain coefficients is −6.6 pC/N."]}, "run_times": {"this_property": ["r²SCAN+rVV10 finite-difference Γ-point phonons with their ground state (8 atoms, 108 k-points): 19 s on 16 vCPUs (AMD EPYC).", "r²SCAN DFPT permittivity and Born charges with their ground state (8 atoms, 108 k-points, further k-points of its own for the field's response): 15 s on 4 vCPUs (AMD EPYC).", "r²SCAN+rVV10 single point with Berry-phase polarisation, 5 runs (8 atoms, 147 k-points): 8 to 13 s each on 4 vCPUs (AMD EPYC), summing to 48 s.", "Together these used 9.3 vCPU-minutes."]}}